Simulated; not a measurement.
{"formula": "Sc2Se3", "space_group": "P-3m1", "property": "band gap", "method": {"name": "HSE06, without phonons or spin–orbit coupling, but for the values that name the coupling", "program": "dft", "known_error": "In our tests on 150 semiconductors to which it gave 1 to 4 eV, HSE06 missed the measured gap by 0.3 eV on average, and was up to about 1 eV too narrow in ionic ones."}, "notes": ["HSE06's band edges were sought on its k-mesh, at points where the ground state's bands lie at or near their edges, and where its own levels pointed to a narrower gap. So a place that symmetry doesn't fix is usually taken from those bands, and is only rough.", "In our tests on 16 gaps under 4 eV, HSE06 with the coupling was 0.2 eV narrower than measured on average, and it can be 1 eV narrower in an ionic crystal.", "Coordinates of k are in the reciprocal axes of the conventional cell."], "caution": "The crystal's structure or ground state is in some doubt; see the notes after the results.", "values": {"band_gap_eV": 1.95, "gap_type": "indirect", "valence_top_at": "near k = (0.06, 0.06, 0)", "conduction_bottom_at": "M", "least_direct_gap_eV": 2.79, "least_direct_gap_at": "near k = (0.1, 0, 0)", "band_gap_with_spin_orbit_eV": 1.9}, "measured": ["Measured on Sc2Se3 (Fddd): band gap 2.13 eV."], "structure": {"cell": {"a": 3.86, "c": 9.491}, "sites": [["Sc", "2d", "1/3", "2/3", 0.1869], ["Se", "1a", 0, 0, 0], ["Se", "2d", "1/3", "2/3", 0.6725]], "relaxed_in": "r²SCAN+rVV10", "starting_structure": "a calculated one from the Alexandria database"}, "ground_state": {"method": "r²SCAN+rVV10", "program": "dft", "energy_above_hull_meV_per_atom": 73, "band_gap_eV": 1.46, "magnetic_order": "none"}, "notes_on_the_results": {"notes": ["The gap with spin–orbit coupling is HSE06's, less the 0.05 eV that the coupling takes from the gap in r²SCAN on this structure.", "The remaining notes are on the crystal's structure and ground state.", "The crystal lies 73 meV per atom above another structure of this formula, one from the Materials Project in space group Fddd."]}, "run_times": {"this_property": ["HSE06 single point with band energies (5 atoms, 144 k-points, bands at 4 k-points): 21 s on 16 vCPUs (AMD EPYC).", "r²SCAN single point, 2 runs (5 atoms): 4 s (72 k-points) and 7 s (400 k-points) on 4 vCPUs (AMD EPYC).", "r²SCAN single point with band energies, 2 runs (5 atoms, 72 k-points): 6 s (bands at 32 k-points) and 8 s (bands at 78 k-points) on 4 vCPUs (AMD EPYC).", "r²SCAN+SOC single point with band energies (5 atoms, 72 k-points, with a search for the band edges over many further k-points): 6 s on 16 vCPUs (AMD EPYC).", "Together these used 8.9 vCPU-minutes.", "Of these, the runs added for a study of the band edges with spin–orbit coupling (methods run: r²SCAN, r²SCAN+SOC) used 3.3 vCPU-minutes.", "A calculation may also rest on runs that weren't added for it."]}}